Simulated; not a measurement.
{"material": "TiAl(101) on KBr(001) (rock salt structure)", "family": "metal films on oxides and halides", "design": {"metal": "TiAl(101)", "substrate": "KBr(001)"}, "interface": "TiAl(101) on KBr(001) (rock salt structure)", "metal_structure": "L1₀", "model": "A clean film on a clean face, at 0 K. It is strained to a common cell with at least six of its atoms to a layer, and never to a smaller one or a multiple of that, even where the two lattices match, so it usually meets the face at many different sites. The work of adhesion is the work to part them, or twice the metal's surface energy if that is less. The contact angle follows from it by the Young–Dupré equation.", "method": "r²SCAN+rVV10 with PAW, in the DFT code. The learned potential PET-MAD searched for the face's reconstruction and the film's placing, and DFT relaxed the lowest that it found, with the ceramic's lower half held and the film's outer layers rigid. There is no dipole correction. Each material's crystal, the ceramic's surface energy and the metal's were calculated once beforehand, and aren't among this design's timed runs. The crystals are from the DFT code, and a surface energy whose method isn't given above is from the DFT code.", "check_against_measurements": {"summary": "The work of adhesion was compared with published wetting, mostly read at second hand (Harding 1970, Ogino 1973, Li 1992, Gladkikh 2015, and others). Nearly all is of liquid drops, whose works were divided by 0.78, the median ratio of the liquids' measured tensions to the calculated surface energies. On 46 pairs, changes were 0.73 J/m² off, against 0.84 for predicting none, but changes of substrate alone were no better than predicting none, and Fe, Co and Ni on silica came out about 1 J/m² too low. So the least change is supported only for a change of metal. A single contact angle, fitted to all pairs, does better, at 0.60. Pairs that reacted in the laboratory were left out, though some are allowed here, such as Ti on MgO. The angle was not scored, and the height and the barrier are unchecked. Three pairs that were found later, on Y₂O₃ and BaTiO₃, were missed by 0.4 to 0.6 J/m², and leave those figures nearly as they are. Only 16 of the listed crystals were compared, so the rest are unchecked, as are films of Sb, Bi and compounds.", "properties": {"work of adhesion": {"bar": "missed, with an error in a change of 0.73 J/m² where at most 0.45 was allowed, and 73% of signs right where 80% were needed", "least_change_taken_as_resolved": "0.8 J/m²"}}, "failed": {"a work of adhesion's change between two substrates": "an error in a change of 0.68 J/m², against a bar of 0.45 and 0.60 for predicting no change"}}, "warnings": ["The film is perfectly ordered, and none of its elements is let gather at a face. Its contact angle is only formal."], "work_of_adhesion_J_per_m2": 0.48, "work_to_part_J_per_m2": 0.48, "work_to_part_before_sides_relax_J_per_m2": 0.62, "work_to_part_by_PET_MAD_J_per_m2": 0.35, "given_back_as_sides_relax_J_per_m2": {"film": 0.13, "ceramic": 0.01}, "contact_angle_degrees": 140, "metal_surface_energy_J_per_m2": 2.05, "ceramic_surface_energy_mean_of_both_faces_J_per_m2": 0.19, "first_layer_above_highest_ceramic_atom_angstrom": 3.05, "first_layer_to_nearest_ceramic_atom": {"Al–Br": {"least_angstrom": 3.88, "mean_angstrom": 4.07, "film_atoms": 8, "film_atoms_near_the_least": 6, "near_means_within_angstrom": 0.35}, "Al–K": {"least_angstrom": 3.33, "mean_angstrom": 3.52, "film_atoms": 8, "film_atoms_near_the_least": 6, "near_means_within_angstrom": 0.35}, "Ti–Br": {"least_angstrom": 2.83, "mean_angstrom": 3.28, "film_atoms": 8, "film_atoms_near_the_least": 4, "near_means_within_angstrom": 0.35}, "Ti–K": {"least_angstrom": 4.02, "mean_angstrom": 4.14, "film_atoms": 8, "film_atoms_near_the_least": 7, "near_means_within_angstrom": 0.35}}, "in_the_top_angstrom_of_a_cell_of_the_bare_face": "1 Br and 1 K", "area_angstrom2": 106.8, "film_principal_strains": [0.0295, -0.063], "angle_as_laid_between_film_shortest_in_plane_bond_and_face_shortest_repeat_degrees": 0.0, "k_mesh": [6, 1, 1], "electron_barrier_with_HSE06_edges_eV": 1.53, "ceramic_HSE06_gap_on_its_mesh_eV": 5.69, "barrier_range_over_the_middle_atoms_eV": 0.08, "barrier_definition": "The bulk's HSE06 conduction edge, lined up on the electrostatic potential at the slab's middle atoms, less the slab's r²SCAN+rVV10 Fermi level. The range is the span of those atoms' line-ups. That span is between single sites of a thin, relaxed slab, and isn't the mean's error. In 173 test designs the innermost atoms alone moved the mean by at most about 0.25 eV.", "crystals": ["KBr is indexed in Fm-3m, with a = 6.537 Å, as DFT relaxed it. It started from the Crystallography Open Database's entry 9008650, which PET-MAD relaxed first.", "TiAl is indexed in P4/mmm, with a = 2.806 Å, c = 4.057 Å, as DFT relaxed it. It started from the Materials Project's entry mp-1953, which PET-MAD relaxed first."], "structure_relaxed_by_PET_MAD": {"cell_angstrom": [[4.622, 0.0, 0.0], [0.0, 23.11, 0.0], [0.0, 0.0, 27.758]], "elements": ["Br", "Br", "Br", "Br", "Br", "K", "K", "K", "K", "K", "Br", "Br", "Br", "Br", "Br", "K", "K", "K", "K", "K", "Br", "Br", "Br", "Br", "Br", "K", "K", "K", "K", "K", "Ti", "Ti", "Ti", "Ti", "Ti", "Ti", "Ti", "Ti", "Al", "Al", "Al", "Al", "Al", "Al", "Al", "Al", "Ti", "Ti", "Ti", "Ti", "Ti", "Ti", "Ti", "Ti", "Al", "Al", "Al", "Al", "Al", "Al", "Al", "Al", "Ti", "Ti", "Ti", "Ti", "Ti", "Ti", "Ti", "Ti", "Al", "Al", "Al", "Al", "Al", "Al", "Al", "Al", "Ti", "Ti", "Ti", "Ti", "Ti", "Ti", "Ti", "Ti", "Al", "Al", "Al", "Al", "Al", "Al", "Al", "Al"], "positions_angstrom": [[2.312, 2.307, 5.5], [2.312, 6.929, 5.5], [2.312, 11.551, 5.5], [2.312, 16.173, 5.5], [2.312, 20.795, 5.5], [0.002, 23.105, 5.517], [0.002, 4.617, 5.517], [0.002, 9.239, 5.517], [0.002, 13.861, 5.517], [0.002, 18.483, 5.517], [0.0, 0.0, 8.8], [0.0, 4.622, 8.8], [0.0, 9.244, 8.8], [0.0, 13.866, 8.8], [0.0, 18.488, 8.8], [2.311, 2.311, 8.8], [2.311, 6.933, 8.8], [2.311, 11.555, 8.8], [2.311, 16.177, 8.8], [2.311, 20.799, 8.8], [2.276, 2.195, 12.259], [2.277, 7.052, 12.265], [2.293, 11.528, 12.505], [2.273, 16.181, 12.229], [2.298, 20.807, 12.53], [-0.022, -0.046, 12.013], [-0.025, 4.623, 12.105], [-0.024, 9.279, 12.006], [-0.023, 13.859, 12.072], [-0.021, 18.485, 12.063], [6.908, 10.452, 15.208], [6.913, 13.307, 15.332], [6.908, 16.205, 15.072], [6.911, 19.107, 15.313], [6.907, 21.96, 15.225], [6.909, 24.883, 15.091], [6.921, 27.759, 15.43], [6.909, 30.635, 15.097], [4.593, 8.991, 15.324], [4.61, 11.884, 15.385], [4.595, 14.752, 15.333], [4.594, 17.66, 15.333], [4.609, 20.531, 15.392], [4.593, 23.419, 15.325], [4.605, 26.33, 15.341], [4.605, 29.191, 15.342], [3.824, 10.426, 17.641], [3.832, 13.323, 17.667], [3.816, 16.209, 17.613], [3.83, 19.092, 17.663], [3.825, 21.99, 17.646], [3.816, 24.869, 17.616], [3.841, 27.762, 17.679], [3.818, 30.658, 17.617], [6.149, 8.983, 17.559], [6.157, 11.867, 17.608], [6.15, 14.786, 17.58], [6.149, 17.637, 17.577], [6.157, 20.55, 17.608], [6.149, 23.437, 17.561], [6.151, 26.286, 17.606], [6.153, 29.243, 17.604], [5.422, 10.432, 19.95], [5.422, 13.321, 19.95], [5.422, 16.21, 19.95], [5.422, 19.099, 19.95], [5.422, 21.988, 19.95], [5.422, 24.876, 19.95], [5.422, 27.765, 19.95], [5.422, 30.654, 19.95], [7.733, 8.988, 19.95], [7.733, 11.877, 19.95], [7.733, 14.766, 19.95], [7.733, 17.654, 19.95], [7.733, 20.543, 19.95], [7.733, 23.432, 19.95], [7.733, 26.321, 19.95], [7.733, 29.21, 19.95], [6.918, 10.432, 22.258], [6.918, 13.321, 22.258], [6.918, 16.21, 22.258], [6.918, 19.099, 22.258], [6.918, 21.988, 22.258], [6.918, 24.876, 22.258], [6.918, 27.765, 22.258], [6.918, 30.654, 22.258], [4.607, 8.988, 22.258], [4.607, 11.877, 22.258], [4.607, 14.766, 22.258], [4.607, 17.654, 22.258], [4.607, 20.543, 22.258], [4.607, 23.432, 22.258], [4.607, 26.321, 22.258], [4.607, 29.21, 22.258]]}, "structure_relaxed_by_DFT": {"cell_angstrom": [[4.622, 0.0, 0.0], [0.0, 23.11, 0.0], [0.0, 0.0, 27.758]], "elements": ["Br", "Br", "Br", "Br", "Br", "K", "K", "K", "K", "K", "Br", "Br", "Br", "Br", "Br", "K", "K", "K", "K", "K", "Br", "Br", "Br", "Br", "Br", "K", "K", "K", "K", "K", "Ti", "Ti", "Ti", "Ti", "Ti", "Ti", "Ti", "Ti", "Al", "Al", "Al", "Al", "Al", "Al", "Al", "Al", "Ti", "Ti", "Ti", "Ti", "Ti", "Ti", "Ti", "Ti", "Al", "Al", "Al", "Al", "Al", "Al", "Al", "Al", "Ti", "Ti", "Ti", "Ti", "Ti", "Ti", "Ti", "Ti", "Al", "Al", "Al", "Al", "Al", "Al", "Al", "Al", "Ti", "Ti", "Ti", "Ti", "Ti", "Ti", "Ti", "Ti", "Al", "Al", "Al", "Al", "Al", "Al", "Al", "Al"], "positions_angstrom": [[2.312, 2.307, 5.5], [2.312, 6.929, 5.5], [2.312, 11.551, 5.5], [2.312, 16.173, 5.5], [2.312, 20.795, 5.5], [0.002, 23.105, 5.517], [0.002, 4.617, 5.517], [0.002, 9.239, 5.517], [0.002, 13.861, 5.517], [0.002, 18.483, 5.517], [0.0, 0.0, 8.8], [0.0, 4.622, 8.8], [0.0, 9.244, 8.8], [0.0, 13.866, 8.8], [0.0, 18.488, 8.8], [2.311, 2.311, 8.8], [2.311, 6.933, 8.8], [2.311, 11.555, 8.8], [2.311, 16.177, 8.8], [2.311, 20.799, 8.8], [2.307, 2.243, 12.195], [2.307, 7.006, 12.196], [2.316, 11.464, 12.194], [2.308, 16.18, 12.181], [2.319, 20.876, 12.165], [0.002, -0.016, 11.97], [-0.002, 4.624, 12.085], [0.001, 9.249, 11.966], [0.003, 13.804, 12.046], [0.005, 18.552, 12.036], [6.881, 10.469, 15.165], [6.885, 13.322, 15.356], [6.877, 16.206, 15.006], [6.885, 19.096, 15.346], [6.881, 21.952, 15.189], [6.877, 24.904, 15.039], [6.885, 27.763, 15.403], [6.877, 30.62, 15.048], [4.564, 8.99, 15.288], [4.576, 11.893, 15.321], [4.567, 14.759, 15.298], [4.568, 17.656, 15.298], [4.577, 20.526, 15.318], [4.565, 23.427, 15.289], [4.569, 26.334, 15.31], [4.57, 29.192, 15.311], [3.818, 10.423, 17.582], [3.828, 13.328, 17.617], [3.807, 16.209, 17.562], [3.828, 19.089, 17.614], [3.819, 21.994, 17.585], [3.812, 24.866, 17.565], [3.834, 27.763, 17.626], [3.813, 30.662, 17.566], [6.13, 8.98, 17.494], [6.136, 11.851, 17.55], [6.129, 14.802, 17.534], [6.129, 17.617, 17.531], [6.136, 20.562, 17.55], [6.13, 23.44, 17.498], [6.133, 26.273, 17.545], [6.134, 29.254, 17.546], [5.436, 10.431, 19.884], [5.436, 13.32, 19.884], [5.436, 16.209, 19.884], [5.436, 19.098, 19.884], [5.436, 21.986, 19.884], [5.436, 24.875, 19.884], [5.436, 27.764, 19.884], [5.436, 30.653, 19.884], [7.747, 8.987, 19.884], [7.747, 11.876, 19.884], [7.747, 14.764, 19.884], [7.747, 17.653, 19.884], [7.747, 20.542, 19.884], [7.747, 23.431, 19.884], [7.747, 26.32, 19.884], [7.747, 29.208, 19.884], [6.932, 10.431, 22.191], [6.932, 13.32, 22.191], [6.932, 16.209, 22.191], [6.932, 19.098, 22.191], [6.932, 21.986, 22.191], [6.932, 24.875, 22.191], [6.932, 27.764, 22.191], [6.932, 30.653, 22.191], [4.621, 8.987, 22.191], [4.621, 11.876, 22.191], [4.621, 14.764, 22.191], [4.621, 17.653, 22.191], [4.621, 20.542, 22.191], [4.621, 23.431, 22.191], [4.621, 26.32, 22.191], [4.621, 29.208, 22.191]]}, "notes_on_the_results": {"warnings": ["The ceramic itself would cleave for less than the work of adhesion, at 0.37 J/m²."]}, "run_times": ["search of a film's placings with PET-MAD (94 atoms): 70 s on 16 vCPUs (AMD EPYC).", "r²SCAN+rVV10 relaxation of a slab, 5 runs (30 to 94 atoms): 14 to 199 s each on 16 vCPUs (AMD EPYC, Intel Xeon).", "r²SCAN+rVV10 relaxation of a joined cell (94 atoms): 115 s on 16 vCPUs (AMD EPYC).", "r²SCAN+rVV10 relaxation of a bare slab, 2 runs (30 atoms): 22 to 25 s each on 16 vCPUs (AMD EPYC).", "r²SCAN+rVV10 relaxation of a bare film in the DFT code, 2 runs (64 atoms): 39 to 114 s each on 16 vCPUs (AMD EPYC).", "r²SCAN+rVV10 single point of a crystal (2 atoms): 5 s on 16 vCPUs (Intel Xeon).", "HSE06 single point of a crystal (2 atoms): 10 s on 16 vCPUs (Intel Xeon).", "r²SCAN+rVV10 single point of a joined cell (94 atoms): 37 s on 16 vCPUs (AMD EPYC)."]}